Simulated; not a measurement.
{"formula": "BaYb2Mo4O16", "space_group": "C2/c", "property": "magnetic ground state among collinear orders", "method": {"name": "r²SCAN", "program": "dft", "known_error": "On compounds of Ce, Yb and the actinides in our tests, it told rightly whether a magnet has a net moment or is an antiferromagnet in 29 of 41, and gave moments to 30 of 43 that have no magnetic order. Its competing phases and elements may have used any of our builds. Put on one zero, their energies agreed within 0.13 meV per atom in nine of ten, but about one magnetic run in fifty ended in another state."}, "notes": ["The moments are spins alone, and a site's is that within a sphere whose radius is about 0.4 of its atom's shortest bond.", "The values with spin–orbit coupling rest on a further run, with no atom moved and the spins started along c. All the others leave it out.", "r²SCAN binds trivalent Yb too weakly, by about 0.6 eV for each Yb atom beyond its usual error, and divalent YbCl₂ by 0.4, in our tests against measurement. It also puts Yb's filled 4f levels too high, which narrows the gap of a compound of divalent Yb or closes it.", "Beside the open 4f shell of trivalent Ce, Eu or Yb, the gap in r²SCAN usually opens at the 4f levels, and was 4 to 8 times too narrow in our tests on five oxides."], "caution": "Some of these results are doubtful; see the notes after them.", "structure": {"cell": {"a": 5.176, "b": 12.404, "c": 19.486, "beta": 92.09}, "sites": [["Ba", "4e", 0, 0.0328, 0.25], ["Yb", "8f", 0.0028, 0.1482, 0.4689], ["Mo", "8f", 0.0016, 0.2567, 0.8548], ["Mo", "8f", 0.0142, 0.4415, 0.0897], ["O", "8f", 0.1237, 0.418, 0.3331], ["O", "8f", 0.1341, 0.1346, 0.8296], ["O", "8f", 0.165, 0.3292, 0.0432], ["O", "8f", 0.1774, 0.2368, 0.5657], ["O", "8f", 0.2058, 0.302, 0.7099], ["O", "8f", 0.2289, 0.4485, 0.6013], ["O", "8f", 0.2353, 0.1505, 0.1305], ["O", "8f", 0.2422, 0.0167, 0.5337]], "relaxed_in": "r²SCAN", "starting_structure": "a calculated one from the Materials Project"}, "values": {"magnetic_order": "ferromagnetic", "kind_of_order_is_decided_in_this_method": false, "net_moment_μB_per_formula_unit": 2.0, "magnetisation_T": 0.075, "site_moments_μB": {"Yb": 0.94}, "with_spin_orbit": {"sizes_of_spin_moments_μB": {"Yb": 0.87}, "net_spin_moment_μB_per_formula_unit": 1.83}, "without_it_on_the_same_k_points": {"sizes_of_spin_moments_μB": {"Yb": 0.94}, "net_spin_moment_μB_per_formula_unit": 2.0}, "list_of_orders": [{"order": "spins opposed in none of the Yb–Yb pairs at 3.76 Å, none at 3.87 Å and all at 8.53 Å", "energy_meV_per_magnetic_atom": 0.0}, {"order": "parallel spins", "energy_meV_per_magnetic_atom": 0}, {"order": "spins opposed in none of the Yb–Yb pairs at 3.76 Å, half at 3.87 Å and all at 8.53 Å", "energy_meV_per_magnetic_atom": 0.1}, {"order": "spins opposed in none of the Yb–Yb pairs at 3.76 Å, half at 3.87 Å and none at 8.53 Å", "energy_meV_per_magnetic_atom": 0.1}, {"order": "spins opposed in all of the Yb–Yb pairs at 3.76 Å, 1/4 at 3.87 Å and all at 8.53 Å", "energy_meV_per_magnetic_atom": 0.1}]}, "ground_state": {"method": "r²SCAN", "program": "dft", "energy_above_hull_meV_per_atom": 0}, "notes_on_the_results": {"notes": ["By their coarse meshes of k-points, the list's energies can be several meV off.", "The lowest orders that were compared lie within 1 meV per magnetic atom of each other, so in this method the crystal would order only below about 10 K, if at all, unless other pairs of spins couple more strongly.", "The magnetic order is undecided, since the lowest states are too close to rank with confidence. One of them has opposed spins and no net moment, and the values are for another.", "This is the lowest state found from 15 collinear starts. The list's distances and energies, per Yb, are from rougher runs with fewer k-points, on the structure relaxed from parallel spins. With the full k-points, and relaxed only where that promised a gain, the best other state lies within 0.1 meV per Yb of it. The list leaves out further states, from +0.1 up."]}}